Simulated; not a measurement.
{"formula": "CsHS2O7", "space_group": "P-1", "property": "Seebeck coefficient against doping and temperature", "of": {"carriers": "electrons"}, "method": {"name": "Boltzmann equation at a constant relaxation time, on r²SCAN's bands with spin–orbit coupling", "program": "The DFT code and BoltzTraP2 26.3.1", "known_error": "In our only tests with gaps over 1 eV in r²SCAN, on three oxides and TiCoSb, whose gaps reach 2.2 eV, it fell short of all 14 measured coefficients, typically by a third. Our checks add no k-points between the lines that a note describes, so a value can occasionally be off by several times what they show, above all where many bands cross near an edge, as in a supercell."}, "notes": ["Each mass is that of one parabolic band with as many electrons and the same conductivity or Seebeck coefficient.", "The values without an axis are for grains of all orientations side by side. In so low a symmetry the axes are the conductivity's principal ones, which are found anew at each doping and temperature.", "While one sign of carrier conducts, the coefficient depends on how the relaxation time changes with energy, and not on its length. The second set of values has scattering in proportion to the density of states, which in doped crystals missed measurements by more, nearly always falling short, and sometimes had the wrong sign.", "The highest power factor is sought among the dopings of 10¹⁷ to 10²¹ per cm³ that give the coefficient the carriers' own sign, and leave the Fermi level within 0.5 eV of the gap.", "Doping only moves the Fermi level in the static crystal's bands, which is crude at 10²¹ per cm³. Phonon drag and polarons are left out, and whether the crystal can be so doped or so heated isn't calculated.", "The remaining notes are on the crystal's structure and ground state.", "The gap in r²SCAN is typically 20 to 30% too narrow, by our tests."], "caution": "Some of these results are doubtful; see the notes after them.", "structure": {"cell": {"a": 5.422, "b": 7.992, "c": 8.808, "alpha": 93.66, "beta": 103.41, "gamma": 106.1}, "sites": [["Cs", "2i", 0.202, 0.3117, 0.1364], ["H", "2i", 0.1856, 0.8902, 0.3453], ["S", "2i", 0.1506, 0.3056, 0.6175], ["S", "2i", 0.482, 0.1383, 0.8208], ["O", "2i", 0.1001, 0.8534, 0.4339], ["O", "2i", 0.157, 0.4047, 0.7606], ["O", "2i", 0.1847, 0.3893, 0.4831], ["O", "2i", 0.2399, 0.0318, 0.849], ["O", "2i", 0.3524, 0.9589, 0.2282], ["O", "2i", 0.3731, 0.7085, 0.0641], ["O", "2i", 0.3903, 0.2202, 0.6521]], "relaxed_in": "r²SCAN", "starting_structure": "a calculated one from the Materials Project"}, "values": {"net_doping_per_cm3": [1e+18, 1e+19, 1e+20, 1e+21], "seebeck_coefficient_microvolt_per_K": {"300 K": [-425, -233, -80, null], "600 K": [-515, -319, -140, null], "900 K": [-569, -371, -184, null]}, "seebeck_coefficient_with_scattering_by_density_of_states_microvolt_per_K": {"300 K": [-380, -190, -52, null], "600 K": [-467, -272, -100, null], "900 K": [-517, -320, -136, null]}, "seebeck_coefficient_by_axis_microvolt_per_K": {"best conducting": {"300 K": [-426, -233, -80, null], "600 K": [-517, -321, -142, null], "900 K": [-571, -374, -187, null]}, "second": {"300 K": [-425, -232, -79, null], "600 K": [-515, -319, -140, null], "900 K": [-567, -370, -183, null]}, "third": {"300 K": [-424, -232, -79, null], "600 K": [-514, -318, -139, null], "900 K": [-566, -369, -182, null]}}, "conductivity_over_relaxation_time_1e18_per_ohm_m_s": {"300 K": [0.047, 0.47, 4.5, null], "600 K": [0.045, 0.45, 4.4, null], "900 K": [0.043, 0.43, 4.2, null]}, "conductivity_over_relaxation_time_by_axis_1e18_per_ohm_m_s": {"best conducting": {"300 K": [0.054, 0.54, 5.2, null], "600 K": [0.053, 0.52, 5.1, null], "900 K": [0.051, 0.51, 4.9, null]}, "second": {"300 K": [0.045, 0.45, 4.3, null], "600 K": [0.043, 0.43, 4.2, null], "900 K": [0.041, 0.41, 4.0, null]}, "third": {"300 K": [0.042, 0.42, 4.0, null], "600 K": [0.04, 0.4, 3.9, null], "900 K": [0.038, 0.38, 3.7, null]}}, "fermi_level_above_the_conduction_band_bottom_eV": {"300 K": [-0.06, 0.0, 0.12, null], "600 K": [-0.18, -0.06, 0.11, null], "900 K": [-0.32, -0.14, 0.08, null]}, "conductivity_mass_in_electron_masses": {"300 K": [0.6, 0.6, 0.63, null], "600 K": [0.62, 0.62, 0.64, null], "900 K": [0.65, 0.65, 0.67, null]}, "seebeck_mass_in_electron_masses": {"300 K": [0.59, 0.59, 0.6, null], "600 K": [0.59, 0.59, 0.6, null], "900 K": [0.6, 0.6, 0.6, null]}, "highest_power_factor_over_relaxation_time_1e10_W_per_m_K2_s": {"300 K": 3.2, "600 K": 8.6, "900 K": 15}, "doping_at_that_power_factor_per_cm3": {"300 K": 4e+19, "600 K": 1e+20, "900 K": 2e+20}, "seebeck_coefficient_at_that_power_factor_microvolt_per_K": {"300 K": -131, "600 K": -138, "900 K": -143}, "gap_of_these_bands_eV": 6.31}, "ground_state": {"method": "r²SCAN", "program": "dft", "energy_above_hull_meV_per_atom": 0, "magnetic_order": "none"}, "notes_on_the_results": {"notes": ["The bands have a gap of 6.31 eV, against a gap of 6.31 eV without spin–orbit coupling.", "Within 0.3 eV of their bottom, the conduction bands have minima at Γ (one valley).", "The sums count the calculated bands' states within 1.2 eV of the band edges, with BoltzTraP2's limit on the Fermi function's argument (fd._FD_XMAX) set to 60. For the second set, our script finds the mean squared velocity at each energy in bins of 0.005 meV, on up to eight randomly shifted k-meshes.", "BoltzTraP2 interpolated the bands from 1,314 k-points that symmetry leaves distinct, and misses further points near the edges by about 1 meV. The crystal's lattice planes lie up to 8.5 Å apart, so each k-point near a band edge was put on a line of 16 across the zone, at right angles to those planes. As a check, the sums were repeated with lines of half as many, and with a Fourier series that is smoother from one line to the next, each time with other random shifts. That changes the given tables of Seebeck coefficients and conductivities by 1% or less, with a coefficient's size taken as at least 86 μV/K and at most 500.", "A null Seebeck coefficient at one doping is where the Fermi level would lie over 0.5 eV beyond the gap, which wasn't calculated."]}, "run_times": {"this_property": ["r²SCAN+SOC single point with band energies, 3 runs (22 atoms, 32 k-points): from 70 s (bands at 58 k-points) to 1.7 min (bands at 99 k-points) on 16 vCPUs (Intel Xeon), summing to 4.3 min.", "r²SCAN+SOC single point with band energies, 5 runs (22 atoms, 32 k-points, bands at 224 k-points): 1.7 to 4.7 min each on 16 vCPUs (Intel Xeon), summing to 18 min.", "BoltzTraP2, band interpolation and Boltzmann transport, 3 runs (22 atoms, 12 bands): from 27 s (658 irreducible k-points) to 37 s (1,314 irreducible k-points) on 4 vCPUs (AMD EPYC), summing to 94 s.", "BoltzTraP2, band interpolation and search for valleys (22 atoms, 12 bands, 200 irreducible k-points): 2 s on 4 vCPUs (AMD EPYC).", "Together these used 6.0 vCPU-hours."]}}